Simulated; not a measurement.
{"formula": "VNi3Pd2", "space_group": "Cmmm", "property": "Bader charges", "method": {"name": "r²SCAN, with Bader's analysis of the density", "program": "our DFT code", "known_error": "In our tests on over 100 crystals, our DFT code's and VASP's mean charges of an element differed by 0.01 e in the median, and by about 0.3 e at most, in perchlorates, where our DFT code's match a calculation with all the electrons."}, "notes": ["Sites are numbered by element in the order of the structure's list, and are given only where an element's atoms differ by 0.05 e or more.", "A Bader charge is not an oxidation state: in a salt it's usually smaller, and in an alloy it also counts how the atoms share the space.", "Our own script averages the atoms' charges, and gives any maximum of the density on a bond between two like atoms of a non-metal or metalloid to those atoms.", "Electrons between the atoms, as in an electride, count as an atom's unless the density has a maximum there."], "caution": "The crystal's structure or ground state is in some doubt; see the notes after the results.", "structure": {"cell": {"a": 3.71, "b": 10.99, "c": 3.619}, "sites": [["V", "2a", 0, 0, 0], ["Ni", "2c", 0.5, 0, 0.5], ["Ni", "4j", 0, 0.1586, 0.5], ["Pd", "4i", 0, 0.3395, 0]], "relaxed_in": "r²SCAN", "starting_structure": "a calculated one from the Alexandria database"}, "values": {"mean_charges_e": {"V": 1.23, "Ni": -0.09, "Pd": -0.48}, "charges_of_unlike_sites_e": {"Ni1": -0.16, "Ni2": -0.06}, "mean_basin_volumes_Å3": {"V": 9.2, "Ni": 11.4, "Pd": 15.2}}, "ground_state": {"method": "r²SCAN", "program": "our DFT code", "energy_above_hull_meV_per_atom": 67, "magnetic_order": "ferrimagnetic", "kind_of_order_is_decided_in_this_method": false}, "notes_on_the_results": {"notes": ["The remaining notes are on the crystal's structure and ground state.", "The magnetic order is undecided, since the lowest states are too close to rank with confidence. DFT often gives a metal weak moments that the real one lacks, so this one's may not be real."]}, "run_times": {"this_property": ["Our DFT code, r²SCAN single point with Bader charges (6 atoms, 1,200 k-points, spin-polarised): 2.8 min on 4 vCPUs (AMD EPYC)."]}}